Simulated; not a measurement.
{"formula": "Sc2(SO4)3", "space_group": "R-3c", "property": "pair of antisites", "of": {"defect": "O and S on each other's sites", "charge": 0}, "method": {"name": "r²SCAN supercell, relaxed in a fixed cell", "program": "dft", "known_error": "It wasn't checked against measurement; in our tests larger cells changed it by up to 0.52 eV, and may change it by more where the two atoms aren't neighbours or leave their sites."}, "notes": ["Only the neutral defect was calculated, though in a crystal with a gap a charged one may cost less.", "An element's sites are numbered in the order in which the structure lists them.", "The remaining notes are on the crystal's structure and ground state.", "The gap in r²SCAN is typically 20 to 30% too narrow, by our tests."], "structure": {"cell": {"a": 8.791, "c": 22.628}, "sites": [["Sc", "12c", 0, 0, 0.1438], ["S", "18e", 0.2865, 0, 0.25], ["O", "36f", 0.0284, 0.206, 0.9084], ["O", "36f", 0.0286, 0.2055, 0.1974]], "relaxed_in": "r²SCAN", "starting_structure": "a measured one from the Crystallography Open Database"}, "values": {"energy_to_exchange_two_nearby_atoms_eV": null}, "ground_state": {"method": "r²SCAN", "program": "dft", "energy_above_hull_meV_per_atom": 0, "magnetic_order": "none"}, "notes_on_the_results": {"notes": ["Its energy isn't settled. Of the 79 atoms over 5.1 Å away, it moves 2 by more than the 0.5 Å that is allowed. The largest such move is O's 0.55 Å, so the supercell may be too small for it, or the crystal unstable. In a supercell of 136 atoms that repeats every 12.6 Å, the calculation gave 11.86 eV for the exchange of O2–S (3.98 Å). A lone swap's energy in this crystal may be very different, so nothing here counts as a value. A learned potential (PET-OMat) finds the crystal itself ready to distort, which may be its own error, so DFT started from the undistorted crystal. Other minima weren't looked for, and one may be lower. O2–S (1.47 Å) doesn't count, since on relaxing one of the two atoms goes back to its own site. But the exchange of O2–S (1.47 Å) then leaves another defect, with an atom of S 1.3 Å from the nearest S site. That takes only about 9.5 eV, on the relaxation's k-points and with no further check, so the crystal may disorder more easily than its swap suggests."]}, "run_times": {"this_property": ["The learned potential PET-OMat, relaxations of a supercell with an antisite pair, 2 runs (136 atoms): 3.0 min (4 defect positions) and 4.9 min (2 defect positions) on 16 vCPUs (AMD EPYC).", "r²SCAN relaxation in a fixed cell, 11 runs (136 atoms, 4 k-points): from 80 s (8 steps) to 6.0 min (spin-polarised, 20 steps) on 16 vCPUs (AMD EPYC), summing to 38 min.", "r²SCAN single point, 18 runs (136 atoms): from 49 s (4 k-points, spin-polarised) to 8.3 min (3×3×3 k-mesh, spin-polarised) on 16 vCPUs (AMD EPYC), summing to 32 min.", "r²SCAN single point (34 atoms, 16 k-points): 12 s on 4 vCPUs (AMD EPYC).", "Together these used 21 vCPU-hours.", "Its runs, timed or not, include those on the perfect crystal."]}}